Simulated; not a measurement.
{"step": "CH2* → CH* + H*", "face": "TaSi₂(10-12)", "about": "Part of a network of reactions for the thermal atomic layer deposition of TaSi2 on itself. The slab was cut from the crystal at rev-vdW-DF2's lattice (a = 4.800, c = 6.586 Å), and is 7.6 Å thick, with its lowest 52% of atoms held and Si outermost. In rev-vdW-DF2 it had the lowest surface energy of 24 endings of 6 low-index faces that aren't polar, each in its smallest cell, at chemical potentials midway between those of the film's equilibria with its two neighbouring solids. In rev-vdW-DF2's tests of this slab with Cl, CO and an adatom, a finer k-mesh than the energies' moved an energy of adsorption by up to 0.009 eV (0.6%), a wider cell (where the site was the same) by 0.01 eV (0.7%), and more held layers by 0.06 eV (3.8%), where the percentages are of those energies' mean size.", "method": "Plane-wave PAW DFT in our DFT code. rev-vdW-DF2 made the structures and vibrations, from starts that learned potentials proposed, and r²SCAN+rVV10, optB88-vdW and RPBE are single points on those structures. optB88-vdW is close kin to rev-vdW-DF2, so their agreement shows little, and RPBE has no dispersion, so it binds large fragments too weakly. A star marks what is adsorbed. Each fragment is alone in its cell on a clean face, where a film that grows is crowded and rough. Energies are electronic, with no zero-point energy unless they say so. The slab is Ta27Si60, with its lowest 45 atoms held, in a cell of 1.53 nm² by 22.5 Å, with a dipole correction. Its k-mesh is 2×2 shifted for structures and 3×3 shifted for energies, which are extrapolated from a Gaussian smearing of 0.2 eV. Each energy had a search for lower electronic states. rev-vdW-DF2's also tested for a magnet, and the other methods have spin only where it found one. Wavenumbers are with the slab held still, so by the reduced mass the stretch of a bond to one of its atoms is too low, by up to about half where that atom is much the lighter. Reactants and products are each at their lowest found, and apart, from runs that aren't among those timed here. Atoms count as bonded within 1.22 times the sum of their covalent radii plus 0.1 Å, and hollows of different stacking aren't told apart.", "search": "The learned potential PET-MAD began 18 scans and 40 guesses with the bonds half made, and refined the lowest, which it also tried at 24 other places. Another learned potential climbed from 32 copies of the lowest tops. DFT tried 4 of the lowest paths, and a lower one may exist. Moves between sites and conformers are taken to be faster than the step. One calculator jumped between all these structures, which is the likely cause of any warning on its trajectory's energy.", "known_errors": ["Against 15 barriers of small molecules on Ru, Rh, Ir and NiAl, derived from measurements (three are those of functionals that match molecular beams, one of them RPBE), the mean absolute error was 0.41 eV (46% of the mean size) in rev-vdW-DF2, 0.50 (55%) in r²SCAN+rVV10, 0.35 (39%) in optB88-vdW and 0.16 (18%) in RPBE. On average rev-vdW-DF2 put the 7 from the gas 0.56 eV (77%) too low, the 5 splittings on the surface 0.29 eV (31%) too low and the 3 recombinations 0.28 eV (22%) too high. In rev-vdW-DF2, 29 differences between them of over 0.2 eV (0.87 on average) were 58% off, and 86% had the right sign. So rev-vdW-DF2 missed our pass mark (0.2 eV and 25%, with differences under 50% off and 85% right in sign). RPBE met it. Trends between faces are barely tested. No measured case had a halogen, a precursor or a large ligand, or was on Mo or a silicide.", "A random 162 steps were searched again on PET-MAD alone, about three times as hard and from another seed. In rev-vdW-DF2 its top was over 0.1 eV lower (about 14% of a typical barrier) in 24, and that much higher in 11. Only 10 of the lower ones were converged saddles that lead to the products, and those were at most 0.5 eV lower.", "As a test of the program alone, VASP made r²SCAN+rVV10 single points on the same structures for 1099 steps of smaller fragments without spin. Its barriers differed from our DFT code's by a mean 0.004 eV (0.6% of their mean size), and by at most 0.03."], "outcome": "The top is a saddle that was converged on DFT's forces, with a negative curvature along its mode. DFT relaxations from its two sides gave the structures before and after it. Those could stop at 0.05 eV/Å, so either may be a shelf and no true minimum.", "top_above_the_reactants_eV": {"rev-vdW-DF2": 0.52, "r²SCAN+rVV10": 0.55, "optB88-vdW": 0.58, "RPBE": 0.54, "range": "0.06 eV, 11% of their mean size (0.06 eV without RPBE)"}, "reaction_energy_eV": {"rev-vdW-DF2": -0.17, "r²SCAN+rVV10": -0.25, "optB88-vdW": -0.14, "RPBE": -0.14, "range": "0.11 eV, 63% of their mean size (0.11 eV without RPBE)", "signs": "agree"}, "rates": {"about": "By transition-state theory, at kT/h over the highest in free energy of the top and the two sides, with no tunnelling, diffusion or count of equivalent paths. Where two fragments meet, a constant is per site, and is to be multiplied by both coverages. The adsorbate's atoms vibrate harmonically on a rigid slab, with imaginary modes and those under 50 cm⁻¹ raised to that, which understates the entropy of what is loosely bound.", "°C": [200, 300, 400], "forward": {"rev-vdW-DF2_zero_point_change_to_the_top_eV": -0.11, "rev-vdW-DF2_prefactor_over_the_top_at_300_°C_per_s": "6.2e+12", "log10_rate_constant_per_s": {"rev-vdW-DF2": [8.4, 9.2, 9.8], "r²SCAN+rVV10": [8.1, 8.9, 9.6], "optB88-vdW": [7.7, 8.6, 9.3], "RPBE": [8.2, 9.1, 9.6], "range": [0.7, 0.6, 0.5], "range_without_RPBE": [0.7, 0.6, 0.5]}}, "backward": {"rev-vdW-DF2_zero_point_change_to_the_top_eV": -0.04, "rev-vdW-DF2_prefactor_over_the_top_at_300_°C_per_s": "9.5e+12", "log10_rate_constant_per_s": {"rev-vdW-DF2": [6.0, 7.3, 8.1], "r²SCAN+rVV10": [4.8, 6.3, 7.3], "optB88-vdW": [5.6, 6.9, 7.8], "RPBE": [6.1, 7.3, 8.2], "range": [1.3, 1.0, 0.9], "range_without_RPBE": [1.2, 1.0, 0.8]}}}, "in_rev-vdW-DF2": {"apart": {"CH2*": "C to 1 Si and 2 Ta; H to 1 Ta", "CH*": "C to 2 Si and 1 Ta", "H*": "H to 1 Si and 1 Ta"}, "along_the_path": {"before": {"eV_against_the_top_on_the_structures_mesh": -0.47, "parting_C1–H2_Å": 1.14, "bonded": "C to 2 Si and 1 Ta; H to 1 Ta"}, "top": {"eV_against_the_top_on_the_structures_mesh": 0.0, "parting_C1–H2_Å": 1.59, "bonded": "C to 2 Si and 1 Ta; H to 1 Ta"}, "after": {"eV_against_the_top_on_the_structures_mesh": -0.41, "parting_C1–H2_Å": 2.28, "bonded": "C to 2 Si and 1 Ta; H to 2 Ta"}}, "at_the_top": {"bonds_to_the_slab_Å": {"C1–Si(s)": [1.87, 1.93], "C1–Ta(s)": [2.32], "H2–Ta(s)": [1.89]}, "own_bonds_Å": {"C1–H3": 1.1}, "bader_charge_e": -1.68, "bader_charges_e": {"C1": -1.59, "H2": -0.17, "H3": 0.08}, "work_function_eV": {"clean": 4.94, "with_it": 4.81}, "d_band_centre_of_the_bonded_atoms_when_clean_eV": 0.57, "largest_move_of_a_slab_atom_Å": 0.48, "wavenumbers_cm-1": "1065i 364 539 573 649 850 892 1513 3016", "structure_Å": "C1 0.00 0.00 0.28; H2 1.05 -1.09 -0.21; H3 0.35 -0.18 1.31; Ta(s) -0.20 -1.35 -1.60; Si(s) 0.70 1.46 -0.65; Si(s) -1.92 -0.04 0.07"}}, "doubts": ["Some of these results are doubtful; see the notes after them."], "notes_on_the_results": {"doubts": ["CH2* moves an atom of the slab by 0.92 Å, so it doesn't simply lie on the face as that was cut."]}, "run_times": ["a search for a fragment's poses with the learned potential PET-MAD (90 atoms): 144 s on 16 vCPUs (AMD EPYC).", "a search for a step's saddles with the learned potential PET-MAD (90 atoms): 566 s on 16 vCPUs (Intel Xeon).", "rev-vdW-DF2 search for a saddle and its ends in our DFT code, with the learned potential PET-MAD choosing the steps, 2 runs (90 atoms): 1,093 to 1,840 s each on 16 vCPUs (Intel Xeon).", "rev-vdW-DF2 relaxation of a slab in our DFT code (87 atoms): 36 s on 16 vCPUs (AMD EPYC).", "rev-vdW-DF2 single point on a slab in our DFT code, with a search for lower electronic states, 3 runs (87 to 90 atoms): 24 to 732 s each on 16 vCPUs (AMD EPYC, Intel Xeon).", "r²SCAN+rVV10 single point on a slab in our DFT code, with a search for lower electronic states, 2 runs (87 to 90 atoms): 109 to 142 s each on 16 vCPUs (AMD EPYC).", "optB88-vdW single point on a slab in our DFT code, with a search for lower electronic states, 2 runs (87 to 90 atoms): 45 to 70 s each on 16 vCPUs (AMD EPYC).", "RPBE single point on a slab in our DFT code, with a search for lower electronic states, 2 runs (87 to 90 atoms): 39 to 152 s each on 16 vCPUs (AMD EPYC, Intel Xeon).", "searches for saddles and their ends with a learned potential, and not DFT (90 atoms): 5 s on one shared H100.", "rev-vdW-DF2 force constants of an adsorbate by finite differences in our DFT code (90 atoms): 479 s on 16 vCPUs (Intel Xeon)."]}